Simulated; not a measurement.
{"formula": "SrCa4O5", "space_group": "C2/m", "property": "point defect", "of": {"defect": "F on O's site", "site": ["O", "4i", 0.3951, 0, 0.1074]}, "method": {"name": "HSE06 supercell at one k-point, with the atoms held where r²SCAN left them after a search in PBEsol, and corrected for its size", "program": "VASP 6.6.1, with our DFT code for the band gap and the permittivities, and pydefect 0.10.1 for the correction"}, "notes": ["Charges from +1 to −1 were calculated, in a supercell of 80 atoms whose images lie 10.9 Å apart. There, at one mean-value k-point, away from Γ, VASP relaxed twelve defect structures with PBEsol, and then, with r²SCAN, the best at each charge that the defect held. A relaxation stops, often at its first step in the second functional, once it is predicted to gain under 4 meV more in the first or 8 meV in the second, and that gain is counted. One that runs out of steps may have up to 50 meV left. The size correction (after Kumagai and Oba) uses a static permittivity of 15.0 to 16.1 by axis. Of three sites it is on the one that is lowest at a charge of +1, by 0.02 and 0.03 eV in PBEsol. Its other charges were started only there, and on another site its levels may differ.", "Only the nearest neighbours are listed, so longer bonds may be left out.", "The remaining notes are on the crystal's structure and ground state.", "The gap in r²SCAN is typically 20 to 30% too narrow, by our tests."], "caution": "Some of these results are doubtful; see the notes after them.", "values": {"host_band_gap_eV": 5.16, "stable_charges": [1, 0], "further_charges_may_be_stable": true, "transition_levels": [{"charges": "+1/0", "above_valence_band_eV": 5.13, "below_conduction_band_eV": 0.03, "kind": "shallow donor"}]}, "structure": {"cell": {"a": 11.429, "b": 3.44, "c": 8.452, "beta": 119.49}, "sites": [["Sr", "2a", 0, 0, 0], ["Ca", "4i", 0.1979, 0, 0.7962], ["Ca", "4i", 0.399, 0, 0.5952], ["O", "2c", 0, 0, 0.5], ["O", "4i", 0.2039, 0, 0.3082], ["O", "4i", 0.3951, 0, 0.1074]], "relaxed_in": "r²SCAN", "starting_structure": "a calculated one from the Alexandria database"}, "ground_state": {"method": "r²SCAN", "program": "our DFT code", "energy_above_hull_meV_per_atom": 20, "magnetic_order": "none"}, "notes_on_the_results": {"notes": ["VASP then ran HSE06 on two of the defect's structures and on the perfect cell, with the atoms held. Those are the states that were stable in r²SCAN or might become so, and the hybrid hasn't tested any other charge. The valence-band top is the perfect cell's highest level, moved by r²SCAN's step from its k-point to the true top, and the gap of 5.2 eV is HSE06's by our DFT code.", "As the Fermi level rises through the gap, the defect's charge goes from +1 to 0. (+1/0) is shallow: no deeper state of its electron was found, and a hydrogen-like model with a calculated band mass of 0.55 free-electron masses binds it by roughly 0.032 eV. No negative state was found to be stable in the gap.", "Counting from the valence-band top, the study from r²SCAN's energies, in the same gap, has (+1/0) shallow, about 0.032 eV from the conduction-band bottom by a hydrogen-like model.", "At a charge of +1, it has 4 Ca at 2.46 to 2.59 Å and 2 Sr at 2.57 Å, where O had 4 Ca at 2.37 to 2.48 Å and 2 Sr at 2.51 Å.", "In HSE06 some of the charge is in a band at a charge of 0, so that state is left out.", "At a charge of −1 the extra electrons spread widely from each of the search's usual starting structures that settled in PBEsol, whose conduction band lies too low. So four distorted starting structures were relaxed again at a k-point where that band lies 0.59 eV higher. None gave a settled structure with those electrons localised in the gap. A DX centre isn't ruled out.", "These further numbers aren't settled. A state at a charge of 0 isn't counted, since some of the charge is in a band. If it is counted, then by HSE06's own states, at +1 and 0, (+1/0) lies 0.12 eV inside the conduction band. The energy of so spread an electron depends on the cell. At its one k-point, the perfect crystal's lowest empty level lies 0.39 eV above the conduction-band bottom, and the electron gains up to 0.11 eV by exchange with itself.", "A shallow level's depth isn't the hybrid's own, since the model takes its mass and permittivity from the study in r²SCAN. HSE06 often makes so wide a gap too narrow, by a few tenths of an eV or, in the widest, by over 2 eV, so levels may lie further from one edge or both than is given, and one just inside the true gap may be missed."], "on_the_method": {"known_error": "Twenty donors' levels were 0.13 eV from measured ones on average, but the eight deeper than 0.1 eV were 0.3 off and the worst 1.2."}}, "run_times": {"this_property": ["Our DFT code, r²SCAN single point (10 atoms, 81 k-points): 8 s on 4 vCPUs (AMD EPYC).", "Our DFT code, HSE06 single point (10 atoms, 36 k-points): 27 s on 16 vCPUs (AMD EPYC).", "Our DFT code, r²SCAN single point with band energies (10 atoms, 144 k-points, bands at 4 k-points): 10 s on 4 vCPUs (AMD EPYC).", "Our DFT code, r²SCAN DFPT Γ-point phonons, permittivity and Born charges with their ground state (10 atoms, 81 k-points, further k-points of its own for the field's response): 19 s on 16 vCPUs (AMD EPYC).", "pydefect, finite-size charge corrections, 12 runs: 2 to 3 s each on 4 vCPUs, summing to 26 s.", "Its runs, timed or not, include those on the perfect crystal, and the semilocal search for the defect's structures."]}}